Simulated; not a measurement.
{"formula": "Ga4Al2Bi", "space_group": "C2/m", "property": "relaxed structure and formation energy", "method": {"name": "r²SCAN", "program": "dft", "known_error": "On alloys and other crystals with few anions or none in our tests, it missed measured formation enthalpies by 0.05 eV per atom and volumes by 1.5% on average. Its competing phases and elements may have used any of our builds. Put on one zero, their energies agreed within 0.13 meV per atom in nine of ten, but about one magnetic run in fifty ended in another state."}, "notes": ["DFT took every step of the relaxation. No distortion of lower symmetry was looked for, except any that an order of spins or orbitals brings, so the crystal may be unstable against one.", "The values with spin–orbit coupling rest on a further run, with no atom moved. All the others leave it out.", "The hull is built from a list of measured and predicted phases of these elements, in the same method. Most of those were relaxed by a learned potential and then loosely by DFT, which in a few left the potential's cell as it was.", "Without spin–orbit coupling, which lowers free atoms of Tl, Pb, Bi and Po, the cohesive energy is too high.", "The states at the Fermi level are averaged over about 0.1 eV.", "The formation energy is relative to α-Ga, fcc Al and rhombohedral Bi.", "Our list of phases has no other structure of this formula, so none was compared."], "caution": "Some of these results are doubtful; see the notes after them.", "structure": {"cell": {"a": 9.423, "b": 6.325, "c": 5.155, "beta": 115.4}, "sites": [["Ga", "8j", 0.1976, 0.2119, 0.7094], ["Al", "4i", 0.4624, 0, 0.7203], ["Bi", "2a", 0, 0, 0]], "relaxed_in": "r²SCAN", "before_relaxation": {"source": "a calculated one from the Alexandria database", "space_group": "C2/m", "cell": {"a": 9.351, "b": 6.44, "c": 5.231, "beta": 113.36}, "sites": [["Ga", "8j", 0.1982, 0.2177, 0.7106], ["Al", "4i", 0.4649, 0, 0.7272], ["Bi", "2a", 0, 0, 0]]}}, "values": {"formation_energy_eV_per_atom": 0.164, "energy_above_hull_meV_per_atom": 171, "cohesive_energy_eV_per_atom": 2.81, "band_gap_eV": 0.0, "states_at_fermi_level_per_eV_per_atom": 0.38, "unenhanced_sommerfeld_coefficient_mJ_per_K2_per_mol_of_atoms": 0.91, "density_g_per_cm3": 6.48, "volume_Å3_per_atom": 19.83, "magnetic_order": "none", "formation_energy_with_spin_orbit_eV_per_atom": 0.169, "band_gap_with_spin_orbit_eV": 0.0, "states_at_fermi_level_with_spin_orbit_per_eV_per_atom": 0.39, "dimensions_of_bonding": 3, "is_polar": false, "nearest_neighbours_Å": {"Al–Al": 2.65, "Ga–Ga": 2.68, "Ga–Bi": 3.15}, "neighbours": {"Ga": "3 Ga (1 at 2.68, 1 at 2.76 and 1 at 2.78 Å), 3 Al (1 at 2.76, 1 at 2.81 and 1 at 2.89 Å) and 3 Bi (1 at 3.15, 1 at 3.17 and 1 at 3.58 Å) [1 more Ga at 3.41 Å]", "Al": "2 Al at 2.65 and 2.66 Å, 6 Ga (2 at 2.76, 2 at 2.81 and 2 at 2.89 Å) and 2 Bi at 3.43 Å", "Bi": "12 Ga (4 at 3.15, 4 at 3.17 and 4 at 3.58 Å) and 4 Al at 3.43 Å"}, "lowest_mixture_of_other_formulas": [{"formula": "Ga", "share_of_atoms": 0.429}, {"formula": "GaBi", "space_group": "F-43m", "share_of_atoms": 0.286, "formation_energy_eV_per_atom": -0.025, "structure_is_from": "the Materials Project"}, {"formula": "Al", "share_of_atoms": 0.286}], "energy_above_that_mixture_meV_per_atom": 171}, "notes_on_the_results": {"notes": ["Started from a learned potential's guess instead, DFT relaxes the crystal into another form, which isn't clearly lower.", "No moments survive from a start with parallel spins."]}, "run_times": {"relaxation_and_ground_state": ["The learned potential PET-MAD, first guess at the structure, which DFT may not use (7 atoms): 16 s on 4 vCPUs (AMD EPYC).", "r²SCAN single point, 7 runs (7 atoms): from 8 s (252 k-points, light settings) to 21 s (576 k-points) on 4 vCPUs (AMD EPYC), summing to 93 s.", "r²SCAN single point (7 atoms, 640 k-points): 8 s on 16 vCPUs (AMD EPYC).", "r²SCAN relaxation, 4 runs (7 atoms): from 13 s (288 k-points, 7 steps) to 28 s (640 k-points, 11 steps) on 16 vCPUs (AMD EPYC), summing to 74 s.", "r²SCAN relaxation (7 atoms, 105 k-points, 5 steps): 13 s on 4 vCPUs (AMD EPYC).", "r²SCAN single point with band energies (7 atoms, 392 k-points, bands at 466 k-points): 10 s on 16 vCPUs (AMD EPYC).", "r²SCAN single point with density of states (7 atoms, 150 k-points, 1,200-point k-mesh for the density of states): 8 s on 16 vCPUs (AMD EPYC).", "r²SCAN+SOC single point with density of states (7 atoms, 150 k-points, 1,200-point k-mesh for the density of states): 21 s on 16 vCPUs (AMD EPYC).", "Together these used 40 vCPU-minutes."]}}